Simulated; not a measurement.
{"material": "amorphous Ta₆₁Al₁₉Nb₁₂Si₈ oxide", "nominal_atomic_percent": {"Al": 5.81, "Nb": 3.67, "O": 69.42, "Si": 2.45, "Ta": 18.65}, "how_its_cells_were_made": "The learned potential PET-MAD-S 1.6 cooled 6 melts of about 99 atoms (starting temperature 4000 to 4400 K) at 89 to 97 K/ps, with its pressure corrected to DFT's, to 45% of their starting temperature, and then to 300 K in a few ps. VASP, in r²SCAN+rVV10 without spin, then relaxed each glass's atoms and volume at 0 K. Springs kept the hot anions from pairing. So fast a quench leaves more disorder than a real glass has, and the composition may really crystallise or unmix.", "cell": "Number 6 of 6. One cell's values scatter about the glass's.", "atoms_in_the_cell": {"Al": 6, "Nb": 4, "O": 68, "Si": 2, "Ta": 18}, "structure": {"method": "A learned potential's quench, last relaxed in r²SCAN+rVV10 by our DFT code.", "cubic_cell_side_angstrom": 10.883, "positions_angstrom": {"Al": [[9.86, 7.82, 0.79], [9.85, 2.67, 6.75], [0.67, 3.31, 0.68], [5.08, 1.07, 2.6], [2.6, 0.59, 1.28], [1.69, 6.35, 1.9]], "Nb": [[4.53, 4.04, 6.06], [1.04, 6.87, 5.21], [8.28, 8.16, 5.8], [3.91, 5.09, 0.1]], "O": [[2.59, 0.6, 10.31], [1.58, 3.27, 9.88], [0.22, 8.76, 8.04], [3.42, 6.78, 1.86], [4.67, 7.67, 7.85], [4.38, 10.13, 8.64], [0.44, 3.03, 7.72], [5.24, 1.63, 8.77], [4.83, 6.65, 10.63], [7.73, 6.5, 7.13], [10.72, 9.23, 10.55], [6.65, 0.42, 10.47], [4.32, 8.12, 3.98], [5.97, 8.02, 1.92], [1.1, 5.38, 6.42], [2.73, 7.45, 6.04], [8.0, 6.53, 4.73], [8.55, 8.58, 7.78], [4.54, 9.58, 0.17], [8.95, 4.12, 6.45], [9.9, 0.69, 2.45], [1.8, 2.15, 1.75], [7.49, 2.92, 9.26], [8.69, 10.66, 9.28], [8.91, 1.38, 7.49], [0.44, 6.07, 8.81], [6.55, 8.33, 9.67], [6.17, 4.2, 7.39], [0.4, 0.38, 8.07], [3.52, 10.55, 2.62], [7.37, 4.47, 1.14], [9.26, 9.96, 5.94], [1.4, 0.5, 4.24], [6.25, 3.9, 4.86], [5.08, 4.03, 9.93], [8.9, 9.33, 1.27], [4.43, 4.07, 1.77], [0.7, 7.21, 0.72], [1.99, 4.64, 1.36], [3.26, 4.26, 7.4], [10.26, 7.48, 5.64], [9.22, 6.62, 1.91], [4.32, 1.32, 0.99], [6.48, 0.27, 7.2], [6.29, 10.69, 2.74], [2.7, 5.4, 9.65], [8.08, 8.89, 3.93], [8.26, 4.34, 3.49], [7.15, 5.51, 9.46], [1.51, 8.62, 4.08], [2.58, 8.14, 9.61], [10.03, 2.03, 5.13], [6.4, 8.55, 5.93], [5.59, 5.88, 3.11], [0.0, 1.47, 10.7], [2.88, 1.35, 7.78], [10.22, 4.44, 0.21], [3.57, 4.49, 4.52], [1.05, 6.1, 3.51], [6.3, 2.33, 2.61], [4.66, 2.15, 6.05], [9.34, 7.24, 10.07], [5.3, 5.99, 5.84], [10.43, 3.27, 2.29], [1.19, 10.41, 1.48], [3.86, 2.0, 3.52], [3.82, 10.16, 5.78], [1.38, 3.24, 4.1]], "Si": [[4.77, 7.19, 2.71], [6.44, 4.13, 9.02]], "Ta": [[4.56, 0.57, 7.11], [1.5, 1.53, 9.02], [7.83, 7.2, 8.99], [0.1, 1.9, 3.61], [9.74, 10.2, 7.72], [7.3, 9.25, 2.37], [4.65, 7.69, 5.95], [6.42, 4.13, 2.81], [10.43, 10.81, 0.81], [7.53, 5.06, 5.77], [1.5, 4.65, 8.17], [7.37, 1.1, 8.7], [4.8, 0.43, 10.26], [4.54, 8.29, 9.63], [2.9, 3.45, 2.99], [0.76, 7.81, 9.54], [2.65, 10.02, 4.2], [9.14, 4.76, 1.72]]}}, "density": {"method": "The volume that VASP's r²SCAN+rVV10 gave after the learned potential's quench.", "known_error": "It was 4% from the measured density (root mean square) in 45 oxide glasses and dense films.", "g_per_cm3": 6.36}, "thermal_conductivity": {"method": "Calculated by the harmonic theory of Allen and Feldman, in r²SCAN+rVV10 without spin, by our plane-wave PAW DFT code. That relaxed the cell's atoms again at its volume, to 0.003 eV/Å, and found its force constants by perturbation theory, at 500 eV and Γ. They were interpolated to 4×4×4 wavevectors, with the long-ranged forces of the Born charges. A mode's diffusivity sums its couplings to the others by the heat flux, and we gave that sum's delta function a Gaussian's standard deviation of 1.2 meV, which is four spacings of the lower half of the modes. The modes have Bose–Einstein statistics, and the structure is frozen at every temperature. Anharmonicity, the long free paths of sound waves, any electrons' heat and a film's interfaces are left out.", "known_error": "It usually reads low, and it failed its check on films. For about 55 bulk oxide glasses at room temperature, it gave a median 0.8 of the measured value, and 0.65 to 1.1 for eight in ten. About a quarter of those were measured as diffusivities, which we multiplied by our own heat capacities. For 19 oxide and nitride films the median was 0.8 too, but that range was 0.5 to 1.6, and it predicted the changes between one laboratory's films no better than assuming none. In–Zn and In–Ga–Zn oxides read 0.45 to 0.75, and no oxide of Hf or Zr could be checked. Other temperatures are nearly unchecked, and the cold values can be much lower still, as Si₃N₄'s was at 100 K.", "at_300_k_w_per_m_k": 0.718, "along_x_y_and_z_at_300_k_w_per_m_k": [0.765, 0.749, 0.64], "by_temperature_w_per_m_k": {"100 K": 0.348, "150 K": 0.484, "200 K": 0.585, "250 K": 0.66, "300 K": 0.718, "400 K": 0.796, "500 K": 0.842, "600 K": 0.872}}, "dielectric_response": {"method": "Perturbation theory in r²SCAN+rVV10 by our DFT code, on a shifted 2×2×2 mesh, with the ions' part from the harmonic modes at Γ. One soft mode can dominate that part in a cell.", "known_error": "These weren't themselves checked against measurements. In 356 oxide cells both constants were a median 2% above those of a method in VASP, whose static constant erred by about 25% against measured oxides. That one was 1.6 to 1.8 times too high for five of nine films with much La or Zr, and only 0.4 to 0.6 of the four highest measured constants, those of Nb₂O₅, SrTa₂O₆, LaLuO₃ and a bismuth borate.", "electronic_dielectric_constant": 4.02, "static_dielectric_constant": 23.1, "mean_born_charges_e": {"Al": 3.35, "Nb": 6.33, "O": -2.31, "Si": 3.95, "Ta": 5.78}}, "run_times": ["r²SCAN+rVV10 relaxation, perturbation theory with a field and Allen–Feldman sums in our DFT code (98 atoms): 554 s on 16 vCPUs (AMD EPYC)."]}